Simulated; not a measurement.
{"formula": "PbRh3O6", "space_group": "Cmmm", "property": "magnetic ground state among collinear orders", "method": {"name": "r²SCAN", "program": "dft", "known_error": "On oxides and halides that come out as metals without a U in our tests, it told rightly whether a magnet has a net moment or is an antiferromagnet in 25 of 44, and gave moments to 32 of 38 that have no magnetic order. Its competing phases and elements may have used any of our builds. Put on one zero, their energies agreed within 0.13 meV per atom in nine of ten, but about one magnetic run in fifty ended in another state."}, "notes": ["The moments are spins alone, and a site's is that within a sphere whose radius is about 0.4 of its atom's shortest bond.", "A label such as Rh1 counts that element's sites, in the structure's order.", "The values with spin–orbit coupling rest on a further run, with no atom moved and the spins started along c. All the others leave it out.", "Without a U, r²SCAN can turn an insulating oxide or halide with moments into a metal.", "r²SCAN can give a metal moments that are too large, or that the real one lacks, and can choose the wrong order."], "caution": "Some of these results are doubtful; see the notes after them.", "structure": {"cell": {"a": 7.202, "b": 10.24, "c": 3.163}, "sites": [["Pb", "2a", 0, 0, 0], ["Rh", "2b", 0.5, 0, 0], ["Rh", "4f", 0.25, 0.25, 0.5], ["O", "4j", 0, 0.1697, 0.5], ["O", "8p", 0.201, 0.3696, 0]], "relaxed_in": "r²SCAN", "starting_structure": "a calculated one from the Alexandria database"}, "values": {"magnetic_order": "ferromagnetic", "kind_of_order_is_decided_in_this_method": false, "net_moment_μB_per_formula_unit": 0.3, "magnetisation_T": 0.03, "site_moments_μB": {"Rh1": 0.2}, "spin_polarisation_at_fermi_level_percent": -56, "with_spin_orbit": {"sizes_of_spin_moments_μB": {"Rh": {"from": 0.01, "to": 0.21}}, "net_spin_moment_μB_per_formula_unit": 0.27}, "without_it_on_the_same_k_points": {"sizes_of_spin_moments_μB": {"Rh": {"from": 0.01, "to": 0.22}}, "net_spin_moment_μB_per_formula_unit": 0.27}, "list_of_orders": [{"order": "spins opposed in all of the Rh1–Rh1 pairs at 3.16 Å and all at 6.26 Å", "energy_meV_per_magnetic_atom": -0.8}, {"order": "parallel spins (0.1 μB on Rh)", "energy_meV_per_magnetic_atom": 0}, {"order": "spins opposed in none of the Rh1–Rh1 pairs at 3.16 Å and all at 6.26 Å", "energy_meV_per_magnetic_atom": 1.8}, {"order": "spins opposed in all of the Rh1–Rh1 pairs at 3.16 Å and none at 6.26 Å", "energy_meV_per_magnetic_atom": 3.2}]}, "ground_state": {"method": "r²SCAN", "program": "dft", "energy_above_hull_meV_per_atom": 11}, "notes_on_the_results": {"notes": ["By their coarse meshes of k-points, the list's energies can be several meV off.", "The polarisation is averaged over about 0.1 eV, and is negative since it favours the minority spin.", "The magnetic order is undecided, since the lowest states are too close to rank with confidence. The values are for one of them.", "No state is clearly lower than this one, of those found from nine collinear starts. The list's distances and energies, per magnetic atom, are from rougher runs with fewer k-points, on the structure relaxed from parallel spins. With the two compared states relaxed and with the full k-points, the best other state lies 0.7 meV per magnetic atom lower. That is so slight that parallel spins are shown by convention. The list leaves out further states, from +7.5 up. The atoms that count as magnetic here are 1/3 of the Rh."]}}